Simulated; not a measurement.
{"formula": "YbAgSi", "space_group": "P-62m", "property": "surface energy and work function", "of": {"face": "(1 0 -1 0)", "terminations": ["Ag, with Si at 0.53 Å beneath it as cut", "YbAgSi, with Ag at 1.49 Å beneath it as cut"]}, "method": {"name": "r²SCAN on a slab", "program": "dft", "known_error": "In our r²SCAN tests on four faces of Fe and Ni, work functions were 0.25 to 1.0 eV too low, and Fe's mean surface energy matched measurement; other magnets' are untested."}, "notes": ["The slab was started in the crystal's magnetic order, and no other was tried at the face.", "Its f electrons can settle in other orbitals than the crystal's, which isn't checked directly. In our tests that moved a metal's surface energy by about 0.1 J/m², and made an oxide's far too high.", "The surface stress is rough: in our test on one face of a metal, it went from 0.8 to 1.9 N/m with the mesh and the thickness.", "The moments are sizes, for each element's outermost atoms, however deep those lie. Each is within a sphere whose radius is about 0.4 of its atom's shortest bond, so a change in that bond at the face changes the value by that alone.", "The cut breaks 13.6 Yb–Ag (3.32 Å), 10.2 Ag–Si (2.68 to 2.72 Å), 10.2 Yb–Si (2.95 to 2.97 Å), 6.8 Ag–Ag (2.98 Å) and 6.8 Yb–Yb (3.61 Å) bonds per nm², for the two new faces together.", "The slab's two sides differ, so its energy and stress are their means, and any pair of numbers is in the order of the terminations.", "The slab is bare and stoichiometric. A learned potential (PET-OMat) chose its cut and starting positions, from which r²SCAN relaxed it, with its middle held. A reconstruction may have been missed, and no other thickness was tried.", "The values leave out spin–orbit coupling.", "The remaining notes are on the crystal's structure and ground state.", "A real form can lie above another if it is made at high pressure or temperature. DFT can also misrank two forms, as r²SCAN puts rutile above anatase, and hcp Co above bcc.", "r²SCAN binds trivalent Yb too weakly, by about 0.6 eV for each Yb atom beyond its usual error, and divalent YbCl₂ by 0.4, in our tests against measurement. It also puts Yb's filled 4f levels too high, which narrows the gap of a compound of divalent Yb or closes it."], "caution": "The crystal's structure or ground state is in some doubt; see the notes after the results.", "structure": {"cell": {"a": 6.981, "c": 4.219}, "sites": [["Yb", "3f", 0.4232, 0, 0], ["Ag", "3g", 0.7538, 0, 0.5], ["Si", "1a", 0, 0, 0], ["Si", "2d", "1/3", "2/3", 0.5]], "relaxed_in": "r²SCAN", "starting_structure": "a measured one from the Crystallography Open Database", "slab": {"atoms": 18, "thickness_A": 12.1, "surface_cell": {"a": 4.22, "b": 6.98, "gamma": 90.0}}}, "values": {"mean_surface_energy_J_per_m2": 1.32, "work_function_eV": [4.23, 3.58], "mean_tensile_surface_stress_averaged_over_directions_N_per_m": 0.4, "outer_atoms_move_out_from_slab_middle_A": [{"Ag": -0.19}, {"Ag": -0.24, "Yb": 0.01, "Si": -0.07}], "moment_within_spheres_of_topmost_atoms_μB": [{"Yb": 0.06}, {"Yb": 0.2}], "their_moment_within_spheres_in_the_crystal_μB": [{"Yb": 0.4}, {"Yb": 0.4}]}, "ground_state": {"method": "r²SCAN", "program": "dft", "energy_above_hull_meV_per_atom": 19, "magnetic_order": "ferromagnetic", "kind_of_order_is_decided_in_this_method": false}, "notes_on_the_results": {"notes": ["Another cut of this face gives 1.3 J/m², as the mean of its two sides.", "Another cut of this face gives 1.41 J/m².", "The remaining notes are on the crystal's structure and ground state.", "Another structure of this formula, one built by analogy with a form of YbAgSn, in space group P-6m2, lies 16 meV per atom below the crystal.", "The magnetic order is undecided, since the lowest states are too close to rank with confidence. DFT often gives a metal weak moments that the real one lacks, so this one's may not be real.", "Spin–orbit coupling takes the ground state's density of states at the Fermi level from 1.74 to 2.17 per eV per atom. So large a change may come from a sharp peak, and is then unreliable.", "Spin–orbit coupling takes the ground state's largest spin moment from 0.40 to 0.25 μB."]}, "run_times": {"this_property": ["The learned potential PET-OMat, first guess at the structure, which DFT may not use (9 atoms): 10 s on 4 vCPUs (AMD EPYC).", "The learned potential PET-OMat, screening and relaxations of candidate slabs, 3 runs (at most 96 atoms): from 25 s (1 face) to 2.3 min (11 faces) on 16 vCPUs (AMD EPYC), summing to 3.4 min.", "r²SCAN relaxation in a fixed cell, 5 runs (spin-polarised, cell with vacuum, 5 steps): from 73 s (27 atoms, 36 k-points) to 5.6 min (36 atoms, 30 k-points) on 16 vCPUs (AMD EPYC), summing to 16 min.", "r²SCAN single point, 9 runs (spin-polarised): from 22 s (9 atoms, 1,024 k-points) to 6.0 min (36 atoms, 56 k-points, cell with vacuum) on 16 vCPUs, summing to 23 min.", "Together these used 11 vCPU-hours.", "These runs were for 5 cuts of its faces together."]}}